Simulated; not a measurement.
{"material": "amorphous Ca₀.₈Si₀.₂O₁.₂ on GaN", "family": "amorphous insulators on GaN and silicon carbide", "design": {"channel": "GaN", "host": "Ca", "guest": "Si", "share": 0.2, "nitrogen": 0}, "what": "one periodic stack of amorphous Ca₀.₈Si₀.₂O₁.₂ and GaN(0001), with two interfaces", "formula": "Ca44Ga120H18N120O75Si11", "method": "Quenched from the melt with the learned potential PET-MAD, and partly relaxed in r²SCAN with the channel's inner planes held. The barriers use this stack's line-up, HSE06 edges for the channel, and dielectric-dependent PBE0 edges for the vibrating glass. The channel is two mirrored halves, whose backs are capped with hydrogen and face each other across a gap.", "check_against_measurements": {"summary": "Barriers for holes were compared with 18 photoemission values from three groups, mostly of simple oxides on GaN. A change of insulator within one group's values was 0.63 eV off, against 1.03 eV for predicting no change, but among the metal oxides alone it was hardly better than predicting no change. Barriers for electrons failed the same check (1.6 eV off, no better than no change), and oxynitrides, the interface's own dipole and the other properties are unchecked.", "properties": {"barrier for holes": {"bar": "missed, with an error in a change of 0.63 eV, where 0.5 was allowed and predicting no change gives 1.03", "least_change_taken_as_resolved": "0.65 eV"}}, "failed": {"barrier for electrons": "an error in a change of 1.63 eV, against a bar of 0.50 and 1.60 for predicting no change"}}, "known_limit": "Against 12 measured cases on GaN and SiC, ten of this method's conduction edges were within about 0.8 eV, as often high as low. MgO's was about 3 eV too low, and that of an oxide of Al and Ti 1.5 eV too high. So a change in the barrier for electrons between insulators was no better than predicting none.", "caveats": ["By our own rule, a cell is partly crystallised if its cations' strongest Bragg peak is over half a perfect crystal's. Glassy ones have 0.15 to 0.4 of it, and some lie between.", "The hybrid's gaps of these glasses can miss those of real films by about 2 eV either way. Silica's is 9.9 eV against a measured 8.9 (Afanas'ev and Stesmans, 2000), and MgO's barriers on GaN are 2.3 eV for holes and 0.1 for electrons, against a measured 1.2 and 2.8 (Supardan and colleagues, 2019)."], "quench_ps": 13.8, "partly_crystallised": false, "strongest_bragg_peak_of_the_cations": 0.188, "barriers_ev": {"electrons": 2.04, "holes": 0.72}, "r2scan_gap_at_one_k_point_ev": 1.384, "largest_force_left_ev_angstrom": 0.051, "structure_from_learned_potential": {"lattice_angstrom": [[9.567, 5.524, 0.0], [-9.567, 5.524, 0.0], [0.0, 0.0, 50.351]], "sites_fractional": [["Ga", 0.0114, 0.5034, 0.559], ["Ga", 0.1747, 0.8384, 0.558], ["Ga", 0.0009, 0.9954, 0.5552], ["Ga", 0.1836, 0.3303, 0.5559], ["Ga", 0.3464, 0.6685, 0.5586], ["Ga", 0.329, 0.1814, 0.5567], ["Ga", 0.5027, 0.489, 0.5592], ["Ga", 0.67, 0.8317, 0.5596], ["Ga", 0.5063, 0.0001, 0.5605], ["Ga", 0.6643, 0.3228, 0.5575], ["Ga", 0.8337, 0.6602, 0.5503], ["Ga", 0.8425, 0.1694, 0.5578], ["N", 0.1775, 0.6729, 0.5457], ["N", 0.3385, 0.0104, 0.5468], ["N", 0.1594, 0.157, 0.5414], ["N", 0.3445, 0.5037, 0.5441], ["N", 0.5076, 0.8359, 0.545], ["N", 0.5058, 0.3311, 0.5438], ["N", 0.6666, 0.6623, 0.5451], ["N", 0.8348, 0.997, 0.5449], ["N", 0.6721, 0.1637, 0.5449], ["N", 0.8349, 0.4926, 0.5453], ["N", 0.0024, 0.8275, 0.5442], ["N", 0.0139, 0.3377, 0.5454], ["Ga", 0.1688, 0.6676, 0.5066], ["Ga", 0.3352, 0.0023, 0.5069], ["Ga", 0.1661, 0.166, 0.504], ["Ga", 0.3349, 0.5012, 0.5058], ["Ga", 0.5008, 0.8339, 0.5065], ["Ga", 0.5008, 0.3336, 0.5055], ["Ga", 0.664, 0.6664, 0.5056], ["Ga", 0.8327, 0.9996, 0.5061], ["Ga", 0.6667, 0.1651, 0.5062], ["Ga", 0.8334, 0.4965, 0.5053], ["Ga", 0.0023, 0.8343, 0.5047], ["Ga", 0.002, 0.3337, 0.5063], ["N", 0.0, 0.5, 0.4929], ["N", 0.1667, 0.8333, 0.4929], ["N", 0.0, 0.0, 0.4929], ["N", 0.1667, 0.3333, 0.4929], ["N", 0.3333, 0.6667, 0.4929], ["N", 0.3333, 0.1667, 0.4929], ["N", 0.5, 0.5, 0.4929], ["N", 0.6667, 0.8333, 0.4929], ["N", 0.5, 0.0, 0.4929], ["N", 0.6667, 0.3333, 0.4929], ["N", 0.8333, 0.6667, 0.4929], ["N", 0.8333, 0.1667, 0.4929], ["Ga", 0.0, 0.5, 0.4541], ["Ga", 0.1667, 0.8333, 0.4541], ["Ga", 0.0, 0.0, 0.4541], ["Ga", 0.1667, 0.3333, 0.4541], ["Ga", 0.3333, 0.6667, 0.4541], ["Ga", 0.3333, 0.1667, 0.4541], ["Ga", 0.5, 0.5, 0.4541], ["Ga", 0.6667, 0.8333, 0.4541], ["Ga", 0.5, 0.0, 0.4541], ["Ga", 0.6667, 0.3333, 0.4541], ["Ga", 0.8333, 0.6667, 0.4541], ["Ga", 0.8333, 0.1667, 0.4541], ["N", 0.1667, 0.6667, 0.4414], ["N", 0.3333, 1.0, 0.4414], ["N", 0.1667, 0.1667, 0.4414], ["N", 0.3333, 0.5, 0.4414], ["N", 0.5, 0.8333, 0.4414], ["N", 0.5, 0.3333, 0.4414], ["N", 0.6667, 0.6667, 0.4414], ["N", 0.8333, 1.0, 0.4414], ["N", 0.6667, 0.1667, 0.4414], ["N", 0.8333, 0.5, 0.4414], ["N", 0.0, 0.8333, 0.4414], ["N", 1.0, 0.3333, 0.4414], ["Ga", 0.1667, 0.6667, 0.4025], ["Ga", 0.3333, 1.0, 0.4025], ["Ga", 0.1667, 0.1667, 0.4025], ["Ga", 0.3333, 0.5, 0.4025], ["Ga", 0.5, 0.8333, 0.4025], ["Ga", 0.5, 0.3333, 0.4025], ["Ga", 0.6667, 0.6667, 0.4025], ["Ga", 0.8333, 1.0, 0.4025], ["Ga", 0.6667, 0.1667, 0.4025], ["Ga", 0.8333, 0.5, 0.4025], ["Ga", 0.0, 0.8333, 0.4025], ["Ga", 1.0, 0.3333, 0.4025], ["N", 0.0, 0.5, 0.3898], ["N", 0.1667, 0.8333, 0.3898], ["N", 0.0, 0.0, 0.3898], ["N", 0.1667, 0.3333, 0.3898], ["N", 0.3333, 0.6667, 0.3898], ["N", 0.3333, 0.1667, 0.3898], ["N", 0.5, 0.5, 0.3898], ["N", 0.6667, 0.8333, 0.3898], ["N", 0.5, 0.0, 0.3898], ["N", 0.6667, 0.3333, 0.3898], ["N", 0.8333, 0.6667, 0.3898], ["N", 0.8333, 0.1667, 0.3898], ["Ga", 0.0, 0.5, 0.3509], ["Ga", 0.1667, 0.8333, 0.3509], ["Ga", 0.0, 0.0, 0.3509], ["Ga", 0.1667, 0.3333, 0.3509], ["Ga", 0.3333, 0.6667, 0.3509], ["Ga", 0.3333, 0.1667, 0.3509], ["Ga", 0.5, 0.5, 0.3509], ["Ga", 0.6667, 0.8333, 0.3509], ["Ga", 0.5, 0.0, 0.3509], ["Ga", 0.6667, 0.3333, 0.3509], ["Ga", 0.8333, 0.6667, 0.3509], ["Ga", 0.8333, 0.1667, 0.3509], ["N", 0.1667, 0.6667, 0.3382], ["N", 0.3333, 1.0, 0.3382], ["N", 0.1667, 0.1667, 0.3382], ["N", 0.3333, 0.5, 0.3382], ["N", 0.5, 0.8333, 0.3382], ["N", 0.5, 0.3333, 0.3382], ["N", 0.6667, 0.6667, 0.3382], ["N", 0.8333, 1.0, 0.3382], ["N", 0.6667, 0.1667, 0.3382], ["N", 0.8333, 0.5, 0.3382], ["N", 0.0, 0.8333, 0.3382], ["N", 1.0, 0.3333, 0.3382], ["H", 0.3333, 1.0, 0.3179], ["H", 0.1667, 0.1667, 0.3179], ["H", 0.3333, 0.5, 0.3179], ["H", 0.5, 0.8333, 0.3179], ["H", 0.6667, 0.6667, 0.3179], ["H", 0.6667, 0.1667, 0.3179], ["H", 0.8333, 0.5, 0.3179], ["H", 0.0, 0.8333, 0.3179], ["H", 1.0, 0.3333, 0.3179], ["Ga", 0.9986, 0.5091, 0.9982], ["Ga", 0.1647, 0.8287, 0.0072], ["Ga", 0.994, 0.9948, 0.9985], ["Ga", 0.1606, 0.325, 0.9984], ["Ga", 0.3298, 0.662, 0.9956], ["Ga", 0.3332, 0.1653, 0.9985], ["Ga", 0.5006, 0.5032, 0.9967], ["Ga", 0.6706, 0.8376, 0.9999], ["Ga", 0.4996, 0.9954, 0.0092], ["Ga", 0.6601, 0.333, 0.9982], ["Ga", 0.8319, 0.6609, 0.0094], ["Ga", 0.8327, 0.1701, 0.998], ["N", 0.1693, 0.6651, 0.0131], ["N", 0.3313, 0.9971, 0.0138], ["N", 0.164, 0.1581, 0.0124], ["N", 0.3313, 0.498, 0.0107], ["N", 0.4965, 0.826, 0.0127], ["N", 0.4963, 0.3345, 0.012], ["N", 0.6671, 0.6678, 0.0133], ["N", 0.8349, 0.0055, 0.0129], ["N", 0.6631, 0.1675, 0.013], ["N", 0.8271, 0.4917, 0.0142], ["N", 0.9996, 0.8306, 0.0144], ["N", 0.9981, 0.3393, 0.0113], ["Ga", 0.1674, 0.6636, 0.052], ["Ga", 0.3328, 0.002, 0.0534], ["Ga", 0.1665, 0.1662, 0.0508], ["Ga", 0.3329, 0.4989, 0.0499], ["Ga", 0.499, 0.8288, 0.0521], ["Ga", 0.4998, 0.3344, 0.0506], ["Ga", 0.6633, 0.6659, 0.0523], ["Ga", 0.8341, 0.0016, 0.0511], ["Ga", 0.6698, 0.1699, 0.0521], ["Ga", 0.8329, 0.496, 0.0527], ["Ga", 0.0004, 0.8357, 0.0536], ["Ga", 0.0004, 0.3339, 0.0503], ["N", 0.0, 0.5, 0.0643], ["N", 0.1667, 0.8333, 0.0643], ["N", 0.0, 0.0, 0.0643], ["N", 0.1667, 0.3333, 0.0643], ["N", 0.3333, 0.6667, 0.0643], ["N", 0.3333, 0.1667, 0.0643], ["N", 0.5, 0.5, 0.0643], ["N", 0.6667, 0.8333, 0.0643], ["N", 0.5, 0.0, 0.0643], ["N", 0.6667, 0.3333, 0.0643], ["N", 0.8333, 0.6667, 0.0643], ["N", 0.8333, 0.1667, 0.0643], ["Ga", 0.0, 0.5, 0.1032], ["Ga", 0.1667, 0.8333, 0.1032], ["Ga", 0.0, 0.0, 0.1032], ["Ga", 0.1667, 0.3333, 0.1032], ["Ga", 0.3333, 0.6667, 0.1032], ["Ga", 0.3333, 0.1667, 0.1032], ["Ga", 0.5, 0.5, 0.1032], ["Ga", 0.6667, 0.8333, 0.1032], ["Ga", 0.5, 0.0, 0.1032], ["Ga", 0.6667, 0.3333, 0.1032], ["Ga", 0.8333, 0.6667, 0.1032], ["Ga", 0.8333, 0.1667, 0.1032], ["N", 0.1667, 0.6667, 0.1159], ["N", 0.3333, 1.0, 0.1159], ["N", 0.1667, 0.1667, 0.1159], ["N", 0.3333, 0.5, 0.1159], ["N", 0.5, 0.8333, 0.1159], ["N", 0.5, 0.3333, 0.1159], ["N", 0.6667, 0.6667, 0.1159], ["N", 0.8333, 1.0, 0.1159], ["N", 0.6667, 0.1667, 0.1159], ["N", 0.8333, 0.5, 0.1159], ["N", 0.0, 0.8333, 0.1159], ["N", 1.0, 0.3333, 0.1159], ["Ga", 0.1667, 0.6667, 0.1547], ["Ga", 0.3333, 1.0, 0.1547], ["Ga", 0.1667, 0.1667, 0.1547], ["Ga", 0.3333, 0.5, 0.1547], ["Ga", 0.5, 0.8333, 0.1547], ["Ga", 0.5, 0.3333, 0.1547], ["Ga", 0.6667, 0.6667, 0.1547], ["Ga", 0.8333, 1.0, 0.1547], ["Ga", 0.6667, 0.1667, 0.1547], ["Ga", 0.8333, 0.5, 0.1547], ["Ga", 0.0, 0.8333, 0.1547], ["Ga", 1.0, 0.3333, 0.1547], ["N", 0.0, 0.5, 0.1675], ["N", 0.1667, 0.8333, 0.1675], ["N", 0.0, 0.0, 0.1675], ["N", 0.1667, 0.3333, 0.1675], ["N", 0.3333, 0.6667, 0.1675], ["N", 0.3333, 0.1667, 0.1675], ["N", 0.5, 0.5, 0.1675], ["N", 0.6667, 0.8333, 0.1675], ["N", 0.5, 0.0, 0.1675], ["N", 0.6667, 0.3333, 0.1675], ["N", 0.8333, 0.6667, 0.1675], ["N", 0.8333, 0.1667, 0.1675], ["Ga", 0.0, 0.5, 0.2063], ["Ga", 0.1667, 0.8333, 0.2063], ["Ga", 0.0, 0.0, 0.2063], ["Ga", 0.1667, 0.3333, 0.2063], ["Ga", 0.3333, 0.6667, 0.2063], ["Ga", 0.3333, 0.1667, 0.2063], ["Ga", 0.5, 0.5, 0.2063], ["Ga", 0.6667, 0.8333, 0.2063], ["Ga", 0.5, 0.0, 0.2063], ["Ga", 0.6667, 0.3333, 0.2063], ["Ga", 0.8333, 0.6667, 0.2063], ["Ga", 0.8333, 0.1667, 0.2063], ["N", 0.1667, 0.6667, 0.219], ["N", 0.3333, 1.0, 0.219], ["N", 0.1667, 0.1667, 0.219], ["N", 0.3333, 0.5, 0.219], ["N", 0.5, 0.8333, 0.219], ["N", 0.5, 0.3333, 0.219], ["N", 0.6667, 0.6667, 0.219], ["N", 0.8333, 1.0, 0.219], ["N", 0.6667, 0.1667, 0.219], ["N", 0.8333, 0.5, 0.219], ["N", 0.0, 0.8333, 0.219], ["N", 1.0, 0.3333, 0.219], ["H", 0.3333, 1.0, 0.2393], ["H", 0.1667, 0.1667, 0.2393], ["H", 0.3333, 0.5, 0.2393], ["H", 0.5, 0.8333, 0.2393], ["H", 0.6667, 0.6667, 0.2393], ["H", 0.6667, 0.1667, 0.2393], ["H", 0.8333, 0.5, 0.2393], ["H", 0.0, 0.8333, 0.2393], ["H", 1.0, 0.3333, 0.2393], ["O", 0.2318, 0.5044, 0.6392], ["O", 0.5594, 0.6082, 0.653], ["O", 0.3736, 0.5556, 0.7402], ["O", 0.801, 0.171, 0.9629], ["Ca", 0.9664, 0.0985, 0.8249], ["O", 0.8595, 0.182, 0.5933], ["O", 0.002, 0.9855, 0.9039], ["O", 0.0316, 0.8197, 0.7486], ["O", 0.7393, 0.4665, 0.6342], ["O", 0.2788, 0.2916, 0.9137], ["O", 0.9461, 0.5088, 0.8457], ["Ca", 0.4512, 0.4048, 0.6744], ["Ca", 0.637, 0.4615, 0.7392], ["O", 0.6086, 0.4313, 0.8955], ["Ca", 0.3097, 0.7566, 0.6869], ["O", 0.9551, 0.7991, 0.6289], ["Ca", 0.7424, 0.2991, 0.8255], ["Ca", 0.9077, 0.4807, 0.6825], ["O", 0.1913, 0.7146, 0.7356], ["Ca", 0.8605, 0.374, 0.9419], ["Si", 0.8201, 0.2984, 0.7313], ["Ca", 0.5282, 0.8377, 0.623], ["Si", 0.0848, 0.9194, 0.6119], ["O", 0.4318, 0.2904, 0.7175], ["Ca", 0.5303, 0.0021, 0.8836], ["O", 0.5853, 0.7993, 0.756], ["O", 0.5357, 0.4478, 0.7821], ["O", 0.1357, 0.5316, 0.6849], ["O", 0.4948, 0.1666, 0.9097], ["O", 0.9556, 0.9721, 0.6893], ["O", 0.3425, 0.8456, 0.6471], ["O", 0.8372, 0.7856, 0.8658], ["Si", 0.3506, 0.6998, 0.8786], ["O", 0.3746, 0.6038, 0.901], ["O", 0.6581, 0.3294, 0.9621], ["O", 0.7798, 0.4114, 0.7196], ["O", 0.1336, 0.2287, 0.7405], ["Ca", 0.1538, 0.1077, 0.9422], ["Ca", 0.2303, 0.4463, 0.8236], ["Si", 0.8806, 0.8226, 0.8971], ["Si", 0.6009, 0.384, 0.6155], ["Ca", 0.1695, 0.1353, 0.7063], ["O", 0.1795, 0.3192, 0.6794], ["O", 0.4981, 0.8032, 0.8636], ["Ca", 0.6213, 0.7168, 0.8417], ["O", 0.7057, 0.7078, 0.8025], ["O", 0.359, 0.126, 0.7715], ["O", 0.9664, 0.3326, 0.6533], ["O", 0.1859, 0.0258, 0.6345], ["Ca", 0.2241, 0.4493, 0.9337], ["Ca", 0.1231, 0.0132, 0.7775], ["O", 0.0991, 0.2602, 0.8561], ["O", 0.3485, 0.1351, 0.9636], ["O", 0.4969, 0.9794, 0.5959], ["O", 0.4641, 0.299, 0.6342], ["Ca", 0.549, 0.0974, 0.9471], ["Ca", 0.0634, 0.8797, 0.6688], ["Ca", 0.1175, 0.6835, 0.9251], ["Ca", 0.1804, 0.1472, 0.879], ["Ca", 0.3737, 0.4692, 0.615], ["Ca", 0.8535, 0.3465, 0.6157], ["Ca", 0.1438, 0.697, 0.8302], ["O", 0.3048, 0.7993, 0.8949], ["O", 0.009, 0.5243, 0.5943], ["O", 0.6667, 0.2519, 0.8692], ["Ca", 0.0038, 0.2291, 0.774], ["O", 0.9686, 0.9369, 0.9643], ["O", 0.9113, 0.997, 0.7819], ["O", 0.4476, 0.9455, 0.7787], ["Ca", 0.6901, 0.7906, 0.681], ["O", 0.8006, 0.5727, 0.7755], ["O", 0.9275, 0.7123, 0.9095], ["O", 0.9499, 0.3786, 0.7528], ["O", 0.3032, 0.3073, 0.5817], ["O", 0.1722, 0.8593, 0.5953], ["Ca", 0.4504, 0.1025, 0.7332], ["Ca", 0.0268, 0.4051, 0.8722], ["Ca", 0.7293, 0.6763, 0.6223], ["O", 0.6768, 0.8336, 0.9648], ["O", 0.0422, 0.461, 0.915], ["Ca", 0.6794, 0.017, 0.777], ["O", 0.693, 0.8235, 0.5955], ["Ca", 0.4325, 0.3092, 0.8207], ["O", 0.6845, 0.1654, 0.7443], ["Si", 0.131, 0.4184, 0.6629], ["O", 0.9837, 0.5723, 0.9655], ["O", 0.6821, 0.4766, 0.8253], ["Ca", 0.5178, 0.7563, 0.9327], ["O", 0.1344, 0.2792, 0.9638], ["O", 0.8326, 0.1722, 0.8093], ["O", 0.632, 0.2887, 0.5946], ["O", 0.7274, 0.9548, 0.6507], ["O", 0.5006, 0.7677, 0.7051], ["O", 0.4104, 0.2375, 0.8655], ["Ca", 0.8912, 0.1233, 0.6765], ["Si", 0.1147, 0.7991, 0.7236], ["Ca", 0.0081, 0.5913, 0.7674], ["O", 0.0277, 0.9948, 0.5917], ["Ca", 0.8186, 0.01, 0.9371], ["O", 0.3165, 0.6661, 0.9599], ["Ca", 0.8036, 0.7938, 0.7608], ["O", 0.366, 0.6517, 0.5943], ["O", 0.1756, 0.5919, 0.7958], ["Ca", 0.3453, 0.7205, 0.7674], ["Ca", 0.2006, 0.6734, 0.616], ["O", 0.6144, 0.9828, 0.9215], ["O", 0.2335, 0.9297, 0.8081], ["Si", 0.5237, 0.6912, 0.7306], ["O", 0.6461, 0.6539, 0.7228], ["Ca", 0.4161, 0.4472, 0.881], ["Ca", 0.7776, 0.7009, 0.9495], ["Si", 0.3885, 0.0337, 0.7947], ["Ca", 0.339, 0.3326, 0.7591], ["O", 0.5818, 0.4972, 0.5957], ["Ca", 0.8037, 0.5574, 0.8664], ["O", 0.537, 0.5309, 0.9614], ["O", 0.2311, 0.5965, 0.8578], ["Si", 0.6825, 0.5528, 0.7975], ["O", 0.0178, 0.7076, 0.6985], ["O", 0.8945, 0.2671, 0.7069], ["O", 0.4384, 0.5044, 0.8394], ["O", 0.7418, 0.7932, 0.9144], ["O", 0.2355, 0.9503, 0.7108], ["O", 0.5062, 0.1446, 0.8147], ["Ca", 0.3934, 0.0476, 0.6247], ["Si", 0.5463, 0.271, 0.8838], ["Ca", 0.8612, 0.017, 0.6143], ["Ca", 0.4838, 0.3394, 0.9376], ["Ca", 0.1401, 0.4186, 0.722], ["O", 0.1884, 0.2473, 0.7996]]}, "structure_after_r2scan": {"lattice_angstrom": [[9.567, 5.524, 0.0], [-9.567, 5.524, 0.0], [0.0, 0.0, 50.351]], "sites_fractional": [["Ga", 0.0093, 0.5042, 0.5586], ["Ga", 0.1716, 0.8395, 0.5579], ["Ga", 0.9993, 0.9979, 0.555], ["Ga", 0.1831, 0.3321, 0.5558], ["Ga", 0.3451, 0.6696, 0.5583], ["Ga", 0.3289, 0.1824, 0.5563], ["Ga", 0.4995, 0.4884, 0.5595], ["Ga", 0.6702, 0.8347, 0.5596], ["Ga", 0.5035, 0.0019, 0.5598], ["Ga", 0.6645, 0.3252, 0.5577], ["Ga", 0.8319, 0.6612, 0.5508], ["Ga", 0.8402, 0.1689, 0.5575], ["N", 0.176, 0.6744, 0.5456], ["N", 0.3357, 0.0105, 0.5463], ["N", 0.1595, 0.1593, 0.5413], ["N", 0.3435, 0.5051, 0.5438], ["N", 0.5067, 0.8378, 0.545], ["N", 0.5059, 0.3328, 0.5438], ["N", 0.6647, 0.6633, 0.5454], ["N", 0.834, 0.9985, 0.5443], ["N", 0.6706, 0.1656, 0.5447], ["N", 0.8338, 0.4941, 0.545], ["N", 0.0003, 0.8291, 0.5441], ["N", 0.0129, 0.3383, 0.5454], ["Ga", 0.1688, 0.6679, 0.5066], ["Ga", 0.3348, 0.0023, 0.5069], ["Ga", 0.1661, 0.1662, 0.5041], ["Ga", 0.3349, 0.5014, 0.5058], ["Ga", 0.501, 0.8343, 0.5067], ["Ga", 0.501, 0.3339, 0.5056], ["Ga", 0.6637, 0.6665, 0.506], ["Ga", 0.8324, 0.9997, 0.506], ["Ga", 0.6665, 0.1655, 0.5063], ["Ga", 0.8332, 0.4969, 0.5055], ["Ga", 0.0018, 0.8343, 0.505], ["Ga", 0.0021, 0.3338, 0.5065], ["N", 0.0, 0.5, 0.4929], ["N", 0.1667, 0.8333, 0.4929], ["N", 0.0, 0.0, 0.4929], ["N", 0.1667, 0.3333, 0.4929], ["N", 0.3333, 0.6667, 0.4929], ["N", 0.3333, 0.1667, 0.4929], ["N", 0.5, 0.5, 0.4929], ["N", 0.6667, 0.8333, 0.4929], ["N", 0.5, 0.0, 0.4929], ["N", 0.6667, 0.3333, 0.4929], ["N", 0.8333, 0.6667, 0.4929], ["N", 0.8333, 0.1667, 0.4929], ["Ga", 0.0, 0.5, 0.4541], ["Ga", 0.1667, 0.8333, 0.4541], ["Ga", 0.0, 0.0, 0.4541], ["Ga", 0.1667, 0.3333, 0.4541], ["Ga", 0.3333, 0.6667, 0.4541], ["Ga", 0.3333, 0.1667, 0.4541], ["Ga", 0.5, 0.5, 0.4541], ["Ga", 0.6667, 0.8333, 0.4541], ["Ga", 0.5, 0.0, 0.4541], ["Ga", 0.6667, 0.3333, 0.4541], ["Ga", 0.8333, 0.6667, 0.4541], ["Ga", 0.8333, 0.1667, 0.4541], ["N", 0.1667, 0.6667, 0.4414], ["N", 0.3333, 1.0, 0.4414], ["N", 0.1667, 0.1667, 0.4414], ["N", 0.3333, 0.5, 0.4414], ["N", 0.5, 0.8333, 0.4414], ["N", 0.5, 0.3333, 0.4414], ["N", 0.6667, 0.6667, 0.4414], ["N", 0.8333, 1.0, 0.4414], ["N", 0.6667, 0.1667, 0.4414], ["N", 0.8333, 0.5, 0.4414], ["N", 0.0, 0.8333, 0.4414], ["N", 1.0, 0.3333, 0.4414], ["Ga", 0.1667, 0.6667, 0.4025], ["Ga", 0.3333, 1.0, 0.4025], ["Ga", 0.1667, 0.1667, 0.4025], ["Ga", 0.3333, 0.5, 0.4025], ["Ga", 0.5, 0.8333, 0.4025], ["Ga", 0.5, 0.3333, 0.4025], ["Ga", 0.6667, 0.6667, 0.4025], ["Ga", 0.8333, 1.0, 0.4025], ["Ga", 0.6667, 0.1667, 0.4025], ["Ga", 0.8333, 0.5, 0.4025], ["Ga", 0.0, 0.8333, 0.4025], ["Ga", 1.0, 0.3333, 0.4025], ["N", 0.0, 0.5, 0.3898], ["N", 0.1667, 0.8333, 0.3898], ["N", 0.0, 0.0, 0.3898], ["N", 0.1667, 0.3333, 0.3898], ["N", 0.3333, 0.6667, 0.3898], ["N", 0.3333, 0.1667, 0.3898], ["N", 0.5, 0.5, 0.3898], ["N", 0.6667, 0.8333, 0.3898], ["N", 0.5, 0.0, 0.3898], ["N", 0.6667, 0.3333, 0.3898], ["N", 0.8333, 0.6667, 0.3898], ["N", 0.8333, 0.1667, 0.3898], ["Ga", 0.0, 0.5, 0.3509], ["Ga", 0.1667, 0.8333, 0.3509], ["Ga", 0.0, 0.0, 0.3509], ["Ga", 0.1667, 0.3333, 0.3509], ["Ga", 0.3333, 0.6667, 0.3509], ["Ga", 0.3333, 0.1667, 0.3509], ["Ga", 0.5, 0.5, 0.3509], ["Ga", 0.6667, 0.8333, 0.3509], ["Ga", 0.5, 0.0, 0.3509], ["Ga", 0.6667, 0.3333, 0.3509], ["Ga", 0.8333, 0.6667, 0.3509], ["Ga", 0.8333, 0.1667, 0.3509], ["N", 0.1667, 0.6667, 0.3382], ["N", 0.3333, 1.0, 0.3382], ["N", 0.1667, 0.1667, 0.3382], ["N", 0.3333, 0.5, 0.3382], ["N", 0.5, 0.8333, 0.3382], ["N", 0.5, 0.3333, 0.3382], ["N", 0.6667, 0.6667, 0.3382], ["N", 0.8333, 1.0, 0.3382], ["N", 0.6667, 0.1667, 0.3382], ["N", 0.8333, 0.5, 0.3382], ["N", 0.0, 0.8333, 0.3382], ["N", 1.0, 0.3333, 0.3382], ["H", 0.3333, 1.0, 0.3179], ["H", 0.1667, 0.1667, 0.3179], ["H", 0.3333, 0.5, 0.3179], ["H", 0.5, 0.8333, 0.3179], ["H", 0.6667, 0.6667, 0.3179], ["H", 0.6667, 0.1667, 0.3179], ["H", 0.8333, 0.5, 0.3179], ["H", 0.0, 0.8333, 0.3179], ["H", 1.0, 0.3333, 0.3179], ["Ga", 0.9948, 0.5109, 0.9981], ["Ga", 0.1638, 0.8299, 0.0059], ["Ga", 0.9902, 0.9954, 0.9982], ["Ga", 0.1614, 0.3299, 0.9986], ["Ga", 0.3271, 0.6627, 0.9961], ["Ga", 0.3265, 0.1664, 0.9981], ["Ga", 0.5001, 0.5058, 0.9969], ["Ga", 0.6674, 0.8395, 0.9995], ["Ga", 0.4998, 0.9965, 0.0088], ["Ga", 0.6535, 0.3301, 0.9979], ["Ga", 0.8338, 0.6607, 0.0069], ["Ga", 0.8344, 0.1737, 0.998], ["N", 0.1658, 0.6657, 0.0131], ["N", 0.3311, 0.9994, 0.0129], ["N", 0.1593, 0.1594, 0.0124], ["N", 0.3319, 0.5008, 0.0112], ["N", 0.494, 0.8266, 0.013], ["N", 0.4916, 0.3339, 0.0118], ["N", 0.6696, 0.6709, 0.0126], ["N", 0.8319, 0.0064, 0.0128], ["N", 0.663, 0.1684, 0.0128], ["N", 0.8217, 0.4895, 0.014], ["N", 0.9988, 0.8321, 0.0138], ["N", 0.9987, 0.3429, 0.0116], ["Ga", 0.167, 0.664, 0.0518], ["Ga", 0.3325, 0.002, 0.0528], ["Ga", 0.1656, 0.1663, 0.0507], ["Ga", 0.333, 0.4994, 0.05], ["Ga", 0.4988, 0.829, 0.052], ["Ga", 0.499, 0.3342, 0.0504], ["Ga", 0.6646, 0.6664, 0.0516], ["Ga", 0.8338, 0.0018, 0.0509], ["Ga", 0.6698, 0.1701, 0.0519], ["Ga", 0.8321, 0.4964, 0.0523], ["Ga", 0.9997, 0.8352, 0.0529], ["Ga", 0.0006, 0.3348, 0.0503], ["N", 0.0, 0.5, 0.0643], ["N", 0.1667, 0.8333, 0.0643], ["N", 0.0, 0.0, 0.0643], ["N", 0.1667, 0.3333, 0.0643], ["N", 0.3333, 0.6667, 0.0643], ["N", 0.3333, 0.1667, 0.0643], ["N", 0.5, 0.5, 0.0643], ["N", 0.6667, 0.8333, 0.0643], ["N", 0.5, 0.0, 0.0643], ["N", 0.6667, 0.3333, 0.0643], ["N", 0.8333, 0.6667, 0.0643], ["N", 0.8333, 0.1667, 0.0643], ["Ga", 0.0, 0.5, 0.1032], ["Ga", 0.1667, 0.8333, 0.1032], ["Ga", 0.0, 0.0, 0.1032], ["Ga", 0.1667, 0.3333, 0.1032], ["Ga", 0.3333, 0.6667, 0.1032], ["Ga", 0.3333, 0.1667, 0.1032], ["Ga", 0.5, 0.5, 0.1032], ["Ga", 0.6667, 0.8333, 0.1032], ["Ga", 0.5, 0.0, 0.1032], ["Ga", 0.6667, 0.3333, 0.1032], ["Ga", 0.8333, 0.6667, 0.1032], ["Ga", 0.8333, 0.1667, 0.1032], ["N", 0.1667, 0.6667, 0.1159], ["N", 0.3333, 1.0, 0.1159], ["N", 0.1667, 0.1667, 0.1159], ["N", 0.3333, 0.5, 0.1159], ["N", 0.5, 0.8333, 0.1159], ["N", 0.5, 0.3333, 0.1159], ["N", 0.6667, 0.6667, 0.1159], ["N", 0.8333, 1.0, 0.1159], ["N", 0.6667, 0.1667, 0.1159], ["N", 0.8333, 0.5, 0.1159], ["N", 0.0, 0.8333, 0.1159], ["N", 1.0, 0.3333, 0.1159], ["Ga", 0.1667, 0.6667, 0.1547], ["Ga", 0.3333, 1.0, 0.1547], ["Ga", 0.1667, 0.1667, 0.1547], ["Ga", 0.3333, 0.5, 0.1547], ["Ga", 0.5, 0.8333, 0.1547], ["Ga", 0.5, 0.3333, 0.1547], ["Ga", 0.6667, 0.6667, 0.1547], ["Ga", 0.8333, 1.0, 0.1547], ["Ga", 0.6667, 0.1667, 0.1547], ["Ga", 0.8333, 0.5, 0.1547], ["Ga", 0.0, 0.8333, 0.1547], ["Ga", 1.0, 0.3333, 0.1547], ["N", 0.0, 0.5, 0.1675], ["N", 0.1667, 0.8333, 0.1675], ["N", 0.0, 0.0, 0.1675], ["N", 0.1667, 0.3333, 0.1675], ["N", 0.3333, 0.6667, 0.1675], ["N", 0.3333, 0.1667, 0.1675], ["N", 0.5, 0.5, 0.1675], ["N", 0.6667, 0.8333, 0.1675], ["N", 0.5, 0.0, 0.1675], ["N", 0.6667, 0.3333, 0.1675], ["N", 0.8333, 0.6667, 0.1675], ["N", 0.8333, 0.1667, 0.1675], ["Ga", 0.0, 0.5, 0.2063], ["Ga", 0.1667, 0.8333, 0.2063], ["Ga", 0.0, 0.0, 0.2063], ["Ga", 0.1667, 0.3333, 0.2063], ["Ga", 0.3333, 0.6667, 0.2063], ["Ga", 0.3333, 0.1667, 0.2063], ["Ga", 0.5, 0.5, 0.2063], ["Ga", 0.6667, 0.8333, 0.2063], ["Ga", 0.5, 0.0, 0.2063], ["Ga", 0.6667, 0.3333, 0.2063], ["Ga", 0.8333, 0.6667, 0.2063], ["Ga", 0.8333, 0.1667, 0.2063], ["N", 0.1667, 0.6667, 0.219], ["N", 0.3333, 1.0, 0.219], ["N", 0.1667, 0.1667, 0.219], ["N", 0.3333, 0.5, 0.219], ["N", 0.5, 0.8333, 0.219], ["N", 0.5, 0.3333, 0.219], ["N", 0.6667, 0.6667, 0.219], ["N", 0.8333, 1.0, 0.219], ["N", 0.6667, 0.1667, 0.219], ["N", 0.8333, 0.5, 0.219], ["N", 0.0, 0.8333, 0.219], ["N", 1.0, 0.3333, 0.219], ["H", 0.3333, 1.0, 0.2393], ["H", 0.1667, 0.1667, 0.2393], ["H", 0.3333, 0.5, 0.2393], ["H", 0.5, 0.8333, 0.2393], ["H", 0.6667, 0.6667, 0.2393], ["H", 0.6667, 0.1667, 0.2393], ["H", 0.8333, 0.5, 0.2393], ["H", 0.0, 0.8333, 0.2393], ["H", 1.0, 0.3333, 0.2393], ["O", 0.2073, 0.4887, 0.6354], ["O", 0.5433, 0.6038, 0.6524], ["O", 0.3395, 0.5719, 0.74], ["O", 0.821, 0.1918, 0.9628], ["Ca", 0.9265, 0.1154, 0.823], ["O", 0.8522, 0.1781, 0.5928], ["O", 0.9701, 0.9972, 0.9029], ["O", 0.9996, 0.8305, 0.7466], ["O", 0.742, 0.4719, 0.6353], ["O", 0.252, 0.3035, 0.9124], ["O", 0.91, 0.5189, 0.8449], ["Ca", 0.4275, 0.4027, 0.6753], ["Ca", 0.6044, 0.4696, 0.7395], ["O", 0.5756, 0.4351, 0.8948], ["Ca", 0.2784, 0.7613, 0.6855], ["O", 0.9461, 0.8107, 0.6283], ["Ca", 0.7059, 0.312, 0.8245], ["Ca", 0.878, 0.4981, 0.6792], ["O", 0.1582, 0.7213, 0.7339], ["Ca", 0.8395, 0.3782, 0.9426], ["Si", 0.7905, 0.3229, 0.7284], ["Ca", 0.5215, 0.8444, 0.6215], ["Si", 0.0797, 0.9252, 0.6114], ["O", 0.4021, 0.3006, 0.7178], ["Ca", 0.5052, 0.0128, 0.8836], ["O", 0.552, 0.8186, 0.7545], ["O", 0.5021, 0.4582, 0.7818], ["O", 0.1028, 0.5321, 0.6785], ["O", 0.4537, 0.1683, 0.9083], ["O", 0.9374, 0.9904, 0.6885], ["O", 0.3338, 0.8471, 0.6457], ["O", 0.8063, 0.7969, 0.8649], ["Si", 0.3197, 0.7122, 0.8788], ["O", 0.3472, 0.6155, 0.9003], ["O", 0.6327, 0.3167, 0.9618], ["O", 0.7542, 0.4399, 0.7173], ["O", 0.0995, 0.2501, 0.7391], ["Ca", 0.1342, 0.117, 0.941], ["Ca", 0.193, 0.46, 0.8234], ["Si", 0.8512, 0.8339, 0.896], ["Si", 0.6041, 0.3903, 0.6162], ["Ca", 0.1435, 0.152, 0.7068], ["O", 0.1827, 0.3423, 0.6801], ["O", 0.4657, 0.8151, 0.863], ["Ca", 0.587, 0.7269, 0.8411], ["O", 0.6677, 0.7193, 0.8018], ["O", 0.3167, 0.142, 0.7709], ["O", 0.9542, 0.2964, 0.6506], ["O", 0.1818, 0.033, 0.6336], ["Ca", 0.1975, 0.4602, 0.933], ["Ca", 0.084, 0.0243, 0.7769], ["O", 0.0571, 0.2717, 0.8551], ["O", 0.3237, 0.1339, 0.9627], ["O", 0.4875, 0.9856, 0.5951], ["O", 0.4658, 0.3017, 0.6343], ["Ca", 0.5017, 0.0949, 0.9455], ["Ca", 0.048, 0.9008, 0.6685], ["Ca", 0.0841, 0.6949, 0.9235], ["Ca", 0.1437, 0.1628, 0.8777], ["Ca", 0.371, 0.471, 0.6157], ["Ca", 0.8524, 0.3439, 0.6155], ["Ca", 0.1066, 0.7093, 0.8292], ["O", 0.2793, 0.8127, 0.8963], ["O", 0.0028, 0.5247, 0.5937], ["O", 0.6266, 0.253, 0.868], ["Ca", 0.9695, 0.2486, 0.7724], ["O", 0.9563, 0.9408, 0.9637], ["O", 0.8753, 0.0135, 0.78], ["O", 0.4108, 0.968, 0.7742], ["Ca", 0.6574, 0.7836, 0.6808], ["O", 0.7677, 0.5851, 0.7759], ["O", 0.9001, 0.7244, 0.9081], ["O", 0.921, 0.3977, 0.7497], ["O", 0.3081, 0.3137, 0.581], ["O", 0.1623, 0.8593, 0.5949], ["Ca", 0.4152, 0.1112, 0.7336], ["Ca", 0.9923, 0.4195, 0.8717], ["Ca", 0.7201, 0.6849, 0.6229], ["O", 0.6604, 0.8425, 0.9644], ["O", 0.0148, 0.4736, 0.9146], ["Ca", 0.644, 0.0376, 0.775], ["O", 0.6951, 0.8346, 0.5954], ["Ca", 0.3952, 0.3201, 0.8198], ["O", 0.6548, 0.189, 0.7415], ["Si", 0.1124, 0.4108, 0.6605], ["O", 0.9679, 0.5819, 0.9665], ["O", 0.6454, 0.4901, 0.8256], ["Ca", 0.4976, 0.7669, 0.932], ["O", 0.149, 0.2983, 0.9637], ["O", 0.7971, 0.1919, 0.8064], ["O", 0.6375, 0.2982, 0.5949], ["O", 0.706, 0.9474, 0.6502], ["O", 0.4706, 0.7737, 0.7032], ["O", 0.3747, 0.2481, 0.8643], ["Ca", 0.8408, 0.1162, 0.6788], ["Si", 0.0856, 0.8101, 0.7221], ["Ca", 0.9743, 0.6058, 0.7663], ["O", 0.0259, 0.0038, 0.5912], ["Ca", 0.7959, 0.0182, 0.9361], ["O", 0.3063, 0.6695, 0.9607], ["Ca", 0.7656, 0.8057, 0.7607], ["O", 0.3636, 0.6539, 0.5939], ["O", 0.1406, 0.6053, 0.7952], ["Ca", 0.3107, 0.7365, 0.7668], ["Ca", 0.1937, 0.6718, 0.616], ["O", 0.5922, 0.996, 0.9219], ["O", 0.1985, 0.9383, 0.8063], ["Si", 0.4903, 0.7042, 0.7302], ["O", 0.612, 0.6638, 0.7237], ["Ca", 0.3894, 0.4597, 0.8804], ["Ca", 0.7613, 0.7146, 0.9488], ["Si", 0.351, 0.0483, 0.7928], ["Ca", 0.3031, 0.3497, 0.759], ["O", 0.5843, 0.5027, 0.5963], ["Ca", 0.7691, 0.5675, 0.8659], ["O", 0.5376, 0.5374, 0.9618], ["O", 0.1962, 0.6138, 0.8582], ["Si", 0.6475, 0.5648, 0.7974], ["O", 0.9964, 0.7216, 0.6959], ["O", 0.8604, 0.2922, 0.703], ["O", 0.4007, 0.5159, 0.8388], ["O", 0.7128, 0.8013, 0.9136], ["O", 0.2079, 0.9618, 0.7096], ["O", 0.4714, 0.1577, 0.8125], ["Ca", 0.3886, 0.0522, 0.6252], ["Si", 0.5082, 0.2751, 0.8827], ["Ca", 0.8661, 0.029, 0.6172], ["Ca", 0.4584, 0.3467, 0.9372], ["Ca", 0.1115, 0.4399, 0.7196], ["O", 0.1503, 0.2631, 0.7987]]}, "definitions": "The barrier for holes is the channel's valence edge less the insulator's, and that for electrons is the insulator's conduction edge less the channel's. By our own rule, the glass's valence edge passes over one filled level for every 20 anions, which in oxides usually puts it 0.2 to 0.7 eV under the highest, and with nitrogen can put it further. Its conduction edge passes over up to as many empty levels that are spread over fewer than ten atoms.", "run_times": ["r²SCAN and HSE06 on the channel's crystal (4 atoms): 11 s on 16 vCPUs (Intel Xeon).", "melt, quench and vibrations of the glass with PET-MAD, 6 runs (110 atoms): 2,308 to 2,383 s each on 4 vCPUs (AMD EPYC).", "r²SCAN relaxation of the glass in the DFT code, 6 runs (110 atoms): 135 to 1,179 s each on 16 vCPUs (AMD EPYC, Intel Xeon).", "levels of the glass in the DFT code, once with HSE06 and twice with dielectric-dependent PBE0, 6 runs (110 atoms): 240 to 661 s each on 16 vCPUs (AMD EPYC).", "melt and quench of the insulator on the channel with PET-MAD, 10 runs (298 atoms): 1,369 to 2,965 s each on 16 vCPUs (AMD EPYC).", "r²SCAN relaxation of the stack in the DFT code, 10 runs (388 atoms): 345 to 1,219 s each on 16 vCPUs (Intel Xeon)."]}